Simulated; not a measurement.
{"material": "amorphous Zr₅₄Ni₂₁Cu₁₇Si₈", "nominal_atomic_percent": {"Cu": 17.0, "Ni": 21.0, "Si": 8.0, "Zr": 54.0}, "how_its_cells_were_made": "The learned potential PET-MAD-S 1.6 cooled 6 melts of about 100 atoms (starting temperature 2100 to 2600 K) at 23 to 28 K/ps, with its pressure corrected to DFT's, to 45% of their starting temperature, and then to 300 K in a few ps. VASP, in r²SCAN at one k-point, without spin, then relaxed each glass's atoms and volume at 0 K. So fast a quench leaves more disorder than a real glass has, and the composition may really crystallise or unmix.", "cells": 6, "density": {"method": "The volume that VASP's r²SCAN gave after the learned potential's quench.", "known_error": "Against 31 measured amorphous metals it was 3% high on average, and its root-mean-square error in a change was 9%.", "g_per_cm3": 7.0}, "resistivity": {"method": "Calculated by the Kubo–Greenwood formula, in r²SCAN without spin, by our plane-wave PAW DFT code, at 500 eV on a shifted 3×3×3 mesh. The formula's delta function is broadened to a half-width of 0.1 eV at 1/e of its height. The cells' conductivities are averaged over the axes and then over the cells. The structure is VASP's relaxed one, with no thermal motion, so the temperature enters only by the Fermi function. Spin–orbit coupling, localisation beyond the cell, and a real sample's impurities, voids and surfaces are left out.", "known_error": "It narrowly missed our bar on 93 measured amorphous metals with under 40% of Mn, Fe and Co. It was about 10% low on average, and the root-mean-square error of the logarithm was 26% (32% among films), against 53% for one constant. By a split made afterwards, the 71 that are based on transition metals give 21% against 28%, with 83% of clearly different pairs in the right order, where our bar is 85%. All ten that measure over 300 µΩ cm came out at 0.4 to 0.7 of that. Only one of the 93 held nitrogen, and none was a boride or phosphide of an early transition metal.", "numerical_tests": "In tests on other cells, a 4×4×4 mesh moved seven resistivities by −2 to +7%. In PBEsol, 200 atoms moved three glasses' by about 1%, and raised a better conductor's by 19%. Our own sum on VASP's matrix elements agreed within 3% in three cells, in r²SCAN and PBEsol.", "cautions": ["Some of these results are doubtful; see the notes after them."], "at_300_k_microohm_cm": 185.0, "its_standard_error_over_the_cells": 4.0, "by_cell_microohm_cm": {"1": 189.0, "2": 172.0, "3": 194.0, "4": 191.0, "5": 174.0, "6": 192.0}, "at_other_broadenings_microohm_cm": {"0.05 eV": 188.0, "0.2 eV": 183.0, "0.4 eV": 175.0}, "notes_on_the_results": {"cautions": ["In cell 4, the program found no broadening at which the conductivity is level at 300 K.", "Among the checked alloys that were calculated at 100 to 200 µΩ cm, one constant did as well as this method (22%), so a small difference from another such alloy may not be real."]}}, "thermal_conductivity": {"method": "The electrons' part is from the same Kubo–Greenwood sums, in r²SCAN without spin, by our plane-wave PAW DFT code. The vibrations' part is by the harmonic theory of Allen and Feldman, in r²SCAN without spin, by our plane-wave PAW DFT code. That relaxed the atoms of cells 1 and 2 again, and found the force constants by perturbation theory, at 500 eV and Γ with the levels smeared by 0.2 eV. They were interpolated to 4×4×4 wavevectors, and the theory's delta function was given a standard deviation of 0.48 to 0.52 meV. The structure is frozen at every temperature. Anharmonicity and the long free paths of sound waves are left out.", "known_error": "It failed our check on 17 totals from laboratories, with a root-mean-square error of the logarithm of 44%, against 42% for a guess from one resistivity for all. Without one paper's three Fe–Sn films, whose values are indirect, those are 27 and 39%. By a split made afterwards, the seven non-magnetic ones, all bulk glasses of Zr or Pd, give 9 and 15%, but are too few to judge by. The electrons' part has the resistivity's error. In five non-magnetic glasses the vibrations' part was 0.4 to 0.8 of what the measured total leaves after the Wiedemann–Franz law. Only room temperature was compared.", "total_at_300_k_w_per_m_k": 4.54, "electrons_part_at_300_k_w_per_m_k": 3.96, "their_lorenz_number_v2_per_k2": 2.44e-08, "vibrations_part_at_300_k_w_per_m_k": 0.59, "total_by_temperature_w_per_m_k": {"100 K": 1.8, "150 K": 2.52, "200 K": 3.2, "250 K": 3.88, "300 K": 4.54, "400 K": 5.88, "500 K": 7.22, "600 K": 8.59}}, "thermopower": {"method": "The same Kubo–Greenwood sums, in r²SCAN without spin, by our plane-wave PAW DFT code.", "known_error": "It isn't converged in the mesh or the broadening, and halving or doubling that flipped its sign in about a third of 270 alloys. In three papers' nine glasses, eight of them based on Ca or Ga, its sign was right, and its root-mean-square error was 4 µV/K, against 6 for guessing zero. It didn't follow their changes with composition.", "at_300_k_microvolt_per_k": 1.4, "its_standard_error_over_the_cells": 0.7, "at_other_broadenings_microvolt_per_k": {"0.05 eV": -1.6, "0.2 eV": 1.6}}, "density_of_states": {"method": "Our sums over the same levels, in r²SCAN without spin, by our plane-wave PAW DFT code, each broadened by exp(−x²/s²) with s = 0.15 eV, and counting both spins.", "known_error": "It wasn't checked against measurements. A measured Sommerfeld coefficient is larger than the bare one, by the electrons' coupling to vibrations and spins.", "at_the_fermi_level_per_ev_and_atom": 0.82, "bare_sommerfeld_coefficient_mj_per_k2_and_mole_of_atoms": 1.9, "by_depth_below_the_fermi_level_per_ev_and_atom": {"0.5 eV": 0.92, "1 eV": 0.9, "1.5 eV": 0.97, "2 eV": 1.46, "2.5 eV": 1.73, "3 eV": 1.58, "3.5 eV": 1.7, "4 eV": 1.54, "4.5 eV": 0.66, "5 eV": 0.3, "5.5 eV": 0.19, "6 eV": 0.12, "6.5 eV": 0.09, "7 eV": 0.02, "7.5 eV": 0.0, "8 eV": 0.02}}, "thermodynamics": {"method": "Our harmonic sums over the modes of cells 1 and 2, in r²SCAN without spin, by our plane-wave PAW DFT code, at constant volume and with no part for electrons or spins.", "known_error": "They weren't checked against measurements. They leave out anharmonicity, expansion, the glass transition and the configurational entropy.", "heat_capacity_j_per_g_k": {"100 K": 0.22, "150 K": 0.272, "200 K": 0.296, "250 K": 0.308, "300 K": 0.316, "400 K": 0.324, "500 K": 0.327, "600 K": 0.329}, "vibrational_entropy_at_300_k_j_per_k_and_mole_of_atoms": 35.4, "zero_point_energy_mev_per_atom": 29.6}, "run_times": ["r²SCAN ground state and Kubo–Greenwood sums in our DFT code, 6 runs (96 to 104 atoms): 330 to 402 s each on 16 vCPUs (AMD EPYC).", "r²SCAN relaxation, perturbation theory and Allen–Feldman sums in our DFT code, 2 runs (96 to 104 atoms): 963 to 3,655 s each on 16 vCPUs (AMD EPYC)."]}